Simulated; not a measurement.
{"formula": "Mg2Hf3Ag2", "space_group": "Cmmm", "property": "plasma frequency and Fermi velocity", "method": {"name": "r²SCAN", "program": "The DFT code and BoltzTraP2 26.3.1", "known_error": "In our tests on 28 metals, its plasma frequencies missed the measured ones by 13% in the median and were mostly too high, most of all in the magnets Fe and FeSn, at 1.7 and 2.6 times the measured."}, "notes": ["BoltzTraP2 interpolated the bands from 4583 irreducible k-points. The sums over the Fermi surface are at 300 K, without spin–orbit coupling. The plasma frequency is Drude's, unscreened. All electrons are taken to have one mean free path λ, which isn't calculated. Correlations that make electrons heavier are left out."], "structure": {"cell": {"a": 3.253, "b": 27.925, "c": 3.213}, "sites": [["Mg", "4i", 0, 0.2023, 0], ["Hf", "2c", 0.5, 0, 0.5], ["Hf", "4i", 0, 0.0749, 0], ["Ag", "4j", 0, 0.3578, 0.5]], "relaxed_in": "r²SCAN", "starting_structure": "a calculated one from the Alexandria database"}, "values": {"plasma_frequency_eV": 3.62, "rms_fermi_velocity_1e5_m_per_s": 3.83, "resistivity_times_mean_free_path_1e-16_ohm_m2": 16.6, "lowest_plasma_frequency_eV": 2.33, "highest_plasma_frequency_eV": 4.28, "resistivity_times_mean_free_path_along_best_axis_1e-16_ohm_m2": 13.0, "resistivity_times_mean_free_path_along_worst_axis_1e-16_ohm_m2": 32.7}, "ground_state": {"method": "r²SCAN", "program": "dft", "energy_above_hull_meV_per_atom": 91, "magnetic_order": "none"}, "notes_on_the_results": {"notes": ["The plasma frequency is 4.28 eV along a, 3.95 along c and 2.33 along b, with a root mean square of 3.62. On their own k-mesh, these sums have 0.71 states per eV and atom at the Fermi level.", "The resistivity times λ is 13.0 × 10⁻¹⁶ Ω m² along a, 13.8 along c and 32.7 along b, with a harmonic mean of 16.6."]}, "run_times": {"this_property": ["r²SCAN single point with band energies (7 atoms, 288 k-points, bands at 108 k-points): 18 s on 4 vCPUs (AMD EPYC).", "r²SCAN single point with band energies, 9 runs (7 atoms, 288 k-points): from 11 s (bands at 264 k-points) to 40 s (bands at 2,292 k-points) on 16 vCPUs (AMD EPYC), summing to 3.1 min.", "BoltzTraP2, band interpolation and Boltzmann transport, 4 runs (7 atoms, 5 bands): from 4 s (108 irreducible k-points) to 16 s (1,712 irreducible k-points) on 4 vCPUs (AMD EPYC), summing to 29 s.", "BoltzTraP2, band interpolation and Boltzmann transport (7 atoms, 5 bands, 4,583 irreducible k-points): 71 s on 32 vCPUs (AMD EPYC).", "Together these used 91 vCPU-minutes."]}}